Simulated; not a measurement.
{"molecule": "CoH(CO)", "what": "The cross section and rate for the ionisation of carbonylhydridocobalt by electrons, with its polarisability, in the gas", "formula": "CHCoO", "ligands": {"CO": "carbonyl"}, "about": "Each species is calculated as one molecule in vacuum, in its lowest form found. Molecules are chosen to fill series, and some have never been made.", "series": ["The ions of MH(CO), in the gas", "The ions of Co(CO)X, in the gas", "The ions of CoHL (L neutral), in the gas", "The ions of CoH(CO)ₙ, in the gas"], "method": {"structure": "The lowest form found of the neutral, a triplet, from starts that the learned potential OrbMol-v2 proposed. It was relaxed in ωB97X-D3(BJ), in PySCF.", "cross_section": "The binary-encounter-Bethe (BEB) model of Kim and Rudd (Phys. Rev. A 50, 3954), a formula with no fitted constant, on the binding and kinetic energies of Hartree–Fock orbitals from PySCF 2.15.1. Those are in def2-TZVP. The level with the largest share (62%) of the orbital that ωB97X-D3(BJ)'s ion lacks is moved to ωB97M-V's vertical ionisation energy, as is any that lies above that, and the others keep Hartree–Fock's energies, which are often too deep. The rates depend strongly on those levels, so they're rougher than the peak. It's the total over all the ions that a collision gives, but leaves out excitation followed by autoionisation. Orbitals of like energies are listed together. Atoms beyond Ne have that basis uncontracted, and SBKJC core potentials, after Huo and Kim (Chem. Phys. Lett. 319, 576). Ionisation from those cores is left out.", "on_G₀W₀'s_levels": "The same sum, on ωB97X-D3(BJ)'s orbitals in that basis, with their binding energies from PySCF's G₀W₀ (density-fitted, by analytic continuation), and with no level moved. Each estimates a band of the photoelectron spectrum, without spin–orbit coupling, though beyond about 20 eV a real band often breaks up into satellites. Levels that DFT puts deeper than 40 eV only keep DFT's energies, and are marked so. A level's make-up is Löwdin's, in the free atoms' orbitals. Each spin has levels of its own, which only roughly stand for the ion's multiplets.", "dipole_and_polarisability": "ωB97M-V without its VV10 term, in PySCF, with all electrons in x2c-TZVPPall and diffuse functions. The polarisability is the electronic part alone, from the dipole in small static fields."}, "checks_against_measurements": ["On 1 measured peak cross section of a transition metal's compound, BEB on Hartree–Fock's levels is off by 0.30 Å² (2.0%), but that is too few to judge. BEB on G₀W₀'s levels is off by 9.7%.", "The rates, and the cross sections away from the peak, aren't checked.", "On 23 measured first photoelectron bands of transition metals' compounds (mostly closed shells), G₀W₀ is off by a mean of 0.25 eV (2.6%) and at most 0.7 eV, which passes the limit of 5% that was set beforehand. Their deeper levels aren't checked.", "On 16 measured polarisabilities (of hydrides, halides, three metallocenes and OsO4), ωB97M-V is off by a mean of 0.31 Å³ (3.6%), which passes the limit of 6% that was set beforehand, as do its trends. It had no case like this one, so this counts as unchecked."], "vertical_ionisation_energy_eV": {"ωB97M-V": 8.71, "PBE0-D3(BJ)": 8.75, "r²SCAN-D4": 9.09, "B2GP-PLYP-D3(BJ)": 9.13, "CCSD(T)": 8.72}, "Hartree–Fock_orbitals_[binding_eV,kinetic_eV,electrons]": [[9.3, 19.5, 1], [10.1, 16.7, 1], [10.2, 165.1, 2], [12.1, 203.5, 1, "moved to the ionisation energy"], [13.8, 156.1, 1], [14.2, 205.7, 3], [15.6, 214.9, 1], [17.9, 55.6, 2], [18.4, 48.0, 1], [18.5, 55.0, 2], [18.9, 81.7, 1], [22.7, 70.3, 2], [42.0, 78.1, 2], [75.4, 113.4, 3], [82.7, 115.2, 3], [119.0, 59.9, 1], [125.2, 60.5, 1], [310.2, 436.2, 2], [563.0, 794.4, 2]], "BEB_cross_section_Å²": {"10 eV": 0.105, "12 eV": 0.6, "15 eV": 1.32, "20 eV": 2.45, "30 eV": 4.3, "50 eV": 5.93, "70 eV": 6.44, "100 eV": 6.54, "200 eV": 5.75, "500 eV": 3.8, "1000 eV": 2.44}, "its_peak": {"eV": 92, "Å²": 6.55}, "BEB_rate_coefficient_for_Maxwellian_electrons_m³_per_s": {"kT = 2 eV": {"value": 2.6e-16, "with_the_methods'_highest_and_lowest_ionisation_energies": [2.6e-16, 2.6e-16]}, "kT = 3 eV": {"value": 1.8e-15, "with_the_methods'_highest_and_lowest_ionisation_energies": [1.7e-15, 1.8e-15]}, "kT = 5 eV": {"value": 9.8e-15, "with_the_methods'_highest_and_lowest_ionisation_energies": [9.7e-15, 9.8e-15]}, "kT = 10 eV": {"value": 4.6e-14, "with_the_methods'_highest_and_lowest_ionisation_energies": [4.5e-14, 4.6e-14]}}, "on_G₀W₀'s_levels": {"G₀W₀_levels_[binding_eV,kinetic_eV,electrons,make-up]": [[8.7, 175.1, 2, "86% Co 3d"], [8.8, 206.5, 1, "100% Co 3d"], [9.3, 35.7, 1, "53% H 1s, 35% Co 4s"], [9.8, 23.5, 1, "74% H 1s"], [10.3, 202.2, 3, "95% Co 3d"], [10.8, 151.7, 1, "65% Co 3d"], [11.2, 215.5, 1, "100% Co 3d"], [16.5, 52.2, 1, "28% C 2s, 28% C 2p"], [16.5, 67.6, 1, "24% C 2p, 23% O 2p"], [16.9, 55.2, 4, "66% O 2p, 30% C 2p"], [19.9, 69.5, 2, "50% O 2p, 22% C 2s"], [35.8, 79.2, 2, "57% O 2s"], [66.8, 113.6, 3, "100% Co 3p", "DFT's"], [69.8, 114.7, 3, "100% Co 3p", "DFT's"], [105.0, 59.8, 1, "98% Co 3s", "DFT's"], [107.7, 60.3, 1, "98% Co 3s", "DFT's"], [283.5, 435.4, 2, "99% C 1s", "DFT's"], [526.0, 793.7, 2, "100% O 1s", "DFT's"]], "BEB_cross_section_Å²": {"10 eV": 0.151, "12 eV": 0.725, "15 eV": 1.58, "20 eV": 2.94, "30 eV": 5.06, "50 eV": 6.94, "70 eV": 7.55, "100 eV": 7.71, "200 eV": 6.81, "500 eV": 4.51, "1000 eV": 2.9}, "its_peak": {"eV": 94, "Å²": 7.72}, "BEB_rate_coefficient_for_Maxwellian_electrons_m³_per_s": {"kT = 2 eV": 3.2e-16, "kT = 3 eV": 2.2e-15, "kT = 5 eV": 1.2e-14, "kT = 10 eV": 5.4e-14}, "agreement": "Its first level, at 8.70 eV, is within 1% of ωB97M-V's vertical ionisation energy. Its peak is 18% above that on Hartree–Fock's levels, and its rate at kT = 3 eV is 21% above theirs."}, "in_ωB97M-V": {"dipole_moment_D": 2.44, "mean_polarisability_Å³": 6.92}, "atoms_in_ωB97X-D3(BJ)_Å": "Co 0.000 0.000 0.000; H -1.119 -1.006 -0.515; C 1.296 1.166 0.596; O 2.093 1.885 0.965", "run_times": ["ωB97X-D3(BJ) relaxations of a neutral species, with its vibrations, and its single points in four functionals and with spin–orbit coupling, and its ions at that structure, its Hartree–Fock orbitals and its dipole in small fields, in PySCF (4 atoms): 681 s on 4 vCPUs (AMD EPYC).", "ωB97X-D3(BJ) single points of a neutral and its cation, with the neutral's Hartree–Fock orbitals and G0W0 levels, in PySCF (4 atoms): 31 s on 4 vCPUs (AMD EPYC)."]}